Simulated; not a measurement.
{"formula": "Cu2ZnSnS4", "space_group": "I-4", "property": "point defect", "of": {"defect": "N on S's site"}, "method": {"name": "r²SCAN supercell at one k-point, searched from several starting structures in PBEsol, corrected for its size, and set against HSE06's band edges", "program": "VASP 6.6.1, with our DFT code for the band edges and the permittivity, and pydefect 0.10.1 for the correction", "known_error": "Twenty-four acceptors' levels were 0.26 eV from measured ones on average, and mostly too deep; formation energies were 0.5 eV off for Schottky and Frenkel pairs, nearly all in halides, and a like calculation of neutral oxygen vacancies was 0.8 eV off."}, "notes": ["Charges from +1 to −1 were calculated, in a supercell of 48 atoms whose images lie 10.1 Å apart. There, at one mean-value k-point, away from Γ, VASP relaxed eight defect structures with PBEsol, and then, with r²SCAN, the best at each charge that the defect held. A relaxation stops, often at its first step in the second functional, once it is predicted to gain under 4 meV more in the first or 8 meV in the second, and that gain is counted. One that runs out of steps may have up to 50 meV left. The size correction (after Kumagai and Oba) uses a static permittivity of 10.8 to 11.3 by axis, from our DFT code's perturbation theory with r²SCAN. That functional gives this crystal a direct gap of only 0.48 eV, so the permittivity is a rough one, from a coarse k-mesh that avoids the points of high symmetry.", "N₂ is taken as no richer than at 1000 K and 1 bar, and all else is at 0 K.", "The remaining notes are on the crystal's structure and ground state.", "r²SCAN puts Cu's and Ag's filled d levels too high, so such a compound's gap is typically 0.6 to 1.1 eV too narrow, and can close."], "caution": "Some of these results are doubtful; see the notes after them.", "structure": {"cell": {"a": 5.414, "c": 10.823}, "sites": [["Cu", "2a", 0, 0, 0], ["Cu", "2c", 0, 0.5, 0.25], ["Zn", "2b", 0, 0, 0.5], ["Sn", "2d", 0, 0.5, 0.75], ["S", "8g", 0.2422, 0.2642, 0.3791]], "relaxed_in": "r²SCAN", "starting_structure": "a measured one from the Crystallography Open Database"}, "values": {"host_band_gap_eV": 1.31, "stable_charges": [0, -1], "transition_levels": [{"charges": "0/-1", "above_valence_band_eV": 0.07, "below_conduction_band_eV": 1.24, "kind": "probably a shallow acceptor"}], "formation_energy_with_fermi_level_at_valence_band_top_eV": {"0": 3.22, "-1": 3.29}, "formation_energy_with_fermi_level_in_mid_gap_eV": 2.64, "growth_for_these_energies": {"favours_the_defect": "most", "chemical_potentials_from_elements_at_0_K_eV": {"N": -1.03, "S": -0.84}, "in_equilibrium_with": ["elemental Cu", "N₂ gas at 1000 K and 1 bar", "solid SnS from the Materials Project", "solid ZnS from the Materials Project"]}, "unpaired_electrons": {"0": 1, "-1": 0}}, "ground_state": {"method": "r²SCAN", "program": "our DFT code", "energy_above_hull_meV_per_atom": 2, "magnetic_order": "none"}, "notes_on_the_results": {"notes": ["Aligned by the mean electrostatic potential, HSE06's valence-band top lies 0.68 eV below r²SCAN's, and its conduction-band bottom 0.13 eV above r²SCAN's, whose gap is 0.50 eV with the supercell's settings. These values leave out spin–orbit coupling, which hardly changes the ground state's gap. Unless it is said below, a deep level stays put while those edges move, so its depth changes by that edge's shift.", "At a charge of 0 the hole has a wide orbital made of the band's own states, so that hole's energy is counted from the valence-band top, and moves with it from r²SCAN to HSE06.", "At a charge of −1, it has 1 Zn at 1.96 Å, 2 Cu at 1.98 Å and 1 Sn at 2.03 Å, where S had 2 Cu at 2.30 Å, 1 Zn at 2.34 Å and 1 Sn at 2.44 Å. At a charge of 0, with one unpaired electron and 39% of the atoms' spin on two Cu and one N, it has 1 Zn at 1.96 Å, 2 Cu at 1.98 Å and 1 Sn at 2.05 Å, where S had 2 Cu at 2.30 Å, 1 Zn at 2.34 Å and 1 Sn at 2.44 Å.", "These energies put the crystal 2 meV per atom above its competing phases of other formulas, which is within the functional's error, so it is taken as level with them, which narrows the chemical potentials' range or fixes them.", "The level (0/−1) is probably shallow, since nearly all of its depth is the correction for the cell's size. Only the nearest neighbours are listed, so longer bonds may be left out."]}, "run_times": {"this_property": ["Our DFT code, HSE06 single point with band energies (8 atoms, 5×5×5 k-mesh, bands at 1 k-point): 61 s on 16 vCPUs (AMD EPYC).", "Our DFT code, r²SCAN single point with band energies (8 atoms, 128 k-points, bands at 4 k-points): 10 s on 4 vCPUs (AMD EPYC).", "Our DFT code, r²SCAN DFPT permittivity and Born charges with their ground state (8 atoms, 4×4×4 k-mesh): 4.4 min on 4 vCPUs (AMD EPYC).", "Our DFT code, r²SCAN DFPT Γ-point phonons with their ground state (8 atoms, 4×4×4 k-mesh): 4.3 min on 16 vCPUs (AMD EPYC).", "pydefect, finite-size charge corrections, 7 runs: 2 to 4 s each on 4 vCPUs, summing to 19 s.", "Its runs, timed or not, include those on the perfect crystal, and any on an element, but not those behind its hull of competing phases."]}}